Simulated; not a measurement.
{"formula": "La3Rh2Ir7", "space_group": "R-3m", "property": "Mössbauer parameters", "of": {"nucleus": "193Ir"}, "method": {"name": "r²SCAN", "program": "dft", "known_error": "These runs use's own PAW data, which differ from the ground state's."}, "notes": ["Spin–orbit coupling is left out, which can move the gradients at and beside Ir. In our tests it moved some heavy elements' by next to nothing, and Bi's in Bi₂Se₃ by over half."], "values": {"sites": {"Ir1": {"isomer_shift_mm_per_s": 1.02, "quadrupole_splitting_mm_per_s": -2.78, "Vzz_1e21_V_per_m2": -18.0, "asymmetry": 0, "Vzz_axis": "along c"}, "Ir2": {"isomer_shift_mm_per_s": 1.2, "quadrupole_splitting_mm_per_s": -2.91, "Vzz_1e21_V_per_m2": -18.7, "asymmetry": 0.23, "Vzz_axis": "at 37° to its shortest bond (to Rh)"}}, "mean_isomer_shift_mm_per_s": 1.18}, "structure": {"cell": {"a": 5.361, "c": 26.585}, "sites": [["La", "3a", 0, 0, 0], ["La", "6c", 0, 0, 0.1395], ["Rh", "6c", 0, 0, 0.3319], ["Ir", "3b", 0, 0, 0.5], ["Ir", "18h", 0.165, 0.835, 0.4137]], "relaxed_in": "r²SCAN", "starting_structure": "a calculated one from the Alexandria database"}, "ground_state": {"method": "r²SCAN", "program": "dft", "energy_above_hull_meV_per_atom": 0, "magnetic_order": "none"}, "notes_on_the_results": {"notes": ["The parameters are for atoms at rest. Velocities are for the γ ray of 73 keV. The splitting has the sign of eQVzz, for the ground level's tabulated quadrupole moment Q of +751 mb (Stone, IAEA, INDC(NDS)-0833, 2021). A site's number counts its element's sites in the structure's order.", "By Löwdin's projections in the DFT code, Ir1's d orbitals hold 7.96 electrons, and dxy + dx²−y² − (dxz + dyz)/2 − dz² is +0.29, with z along the axis of Vzz; Ir2's d orbitals hold 7.92 electrons, and dxy + dx²−y² − (dxz + dyz)/2 − dz² is +0.24, with z along the axis of Vzz. These counts move charge from anions to cations, so they compare only between sites with like neighbours, and to about 0.03 electron. A positive imbalance makes Vzz more positive, but uneven p orbitals, which aren't counted, often outweigh it.", "The isomer shift is against Ir metal, from the density at the nucleus by a straight line that is fitted to the measured shifts of 7 sites. So few sites make the known error itself unsure, and five of them are complex ions, which we calculated in salts of our own choice."]}, "run_times": {"this_property": ["r²SCAN single point with electric field gradients (12 atoms, 864 k-points): 92 s on 4 vCPUs (Intel Xeon).", "r²SCAN single point with electric field gradients on a coarser k-mesh as a check (12 atoms, 500 k-points): 2.1 min on 4 vCPUs (Intel Xeon).", "r²SCAN single point (12 atoms, 500 k-points): 38 s on 4 vCPUs (AMD EPYC).", "Together these used 17 vCPU-minutes."]}}